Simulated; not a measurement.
{"material": "amorphous SiO₂/largely crystalline HfO₂ with an oxide layer of 50% Nd and 50% P", "family": "dipole layers between amorphous silica and largely crystalline hafnia", "design": {"dopant": "Nd", "codopant": "P", "share": 50}, "added_cations_1e14_per_cm2": {"Nd": 3.63, "P": 3.63}, "method": "Learned potentials made this structure. NEP89 quenched the two films, and PET-MAD relaxed them, and then, with every mass set to 25 u, melted the middle of the stack at 5000 K, held it at 3200 K for 4.5 ps, cooled it to 1400 K in 9 ps and then to 100 K, and relaxed it. r²SCAN in our DFT code at 500 eV (PAW, Γ point, dipole correction) then relaxed it for up to 12 steps, towards 0.12 eV/Å. Atoms tagged 0 stayed where the potentials put them, and those tagged 2 moved as one body. The undoped stacks' and crystalline oxides' values were calculated beforehand in our DFT code, with the same PAW files. A threshold shift is the vacuum step of a blank, which is the same stack with a layer of HfO₂, less this stack's. The learned potential is poor for open 4f shells, so it melted La in place of Nd, and only the DFT relaxation tells the two apart. There Nd is trivalent, with its 4f electrons held in the core, so their levels are left out of the gap. In trials with P alone, no chain of bonds joined the silica to the hafnia in 3 of 16 cells. The shift of such a cell is that of two separate faces with the oxide between them, and not of a bonded gate stack.", "check_against_measurements": "This method missed its check: for six elements, differences between mean shifts were 0.32 V off, where 0.25 was allowed and predicting no change gives 0.44. That supports a large change's direction, and not its size. The other quantities are unchecked. No measured shift was compared for Nd. No measured shift was compared for P.", "limits": "There is no silicon channel, gate metal or fixed charge, and the layer was put at the interface by hand. The potentials have no explicit long-range electrostatics. PET-MAD's energies favour large dipoles more than r²SCAN's do, so it probably exaggerates differences between layers. The slab's free faces can set its gap. The melt's height is fixed by an assumed volume for each oxide, which the added thickness mostly repeats.", "note": "This is one small glass. Its step scatters from glass to glass by 0.6 to 1.2 V, depending on the layer, so only the mean of many is a prediction. A state's shares are as our DFT code divides it among the atoms, and another division would give other shares.", "caution": "Some of these results are doubtful; see the notes after them.", "zero_of_the_shifts": "The blank only adds HfO₂ to HfO₂, which should shift nothing, yet its vacuum step lies 0.26 ± 0.05 V from that of the stack with no layer, for an unknown cause. So the zero of these shifts is unsure by about that much, and those from the blank were mostly more negative than the measured ones.", "threshold_shift_of_all_cells_V": {"mean": -0.519, "standard_error": 0.081, "cells": 128, "mean_from_the_stack_with_no_layer": -0.254}, "r2SCAN": {"vacuum_step_hafnia_less_silica_eV": -1.224, "slab_gap_eV": 3.851, "highest_filled_state_shares": {"O": 0.96, "Si": 0.04, "Hf": 0.0, "P": 0.0, "Nd": 0.0}, "lowest_empty_state_shares": {"O": 0.46, "Si": 0.01, "Hf": 0.17, "P": 0.02, "Nd": 0.33}, "threshold_shift_V": -0.605, "largest_force_left_eV_per_angstrom": 0.049, "dopants": {"Nd": {"effective_coordination_number": 4.8, "oxygen_bond_angstrom": 2.37, "share_of_its_oxygens_on_Si": 0.5, "share_of_its_oxygens_on_Hf": 0.39}, "P": {"effective_coordination_number": 3.95, "oxygen_bond_angstrom": 1.54, "share_of_its_oxygens_on_Si": 0.19, "share_of_its_oxygens_on_Hf": 0.62}}, "Si_O_Si_bridges": 44, "oxygens_on_one_Si": 9, "O_O_bonds": 0}, "structure_from_the_learned_potentials": {"cell_angstrom": [10.5, 10.5, 30.0], "elements": "O O Si O O Si O O O O Si Si O Si O O Si Si Si O Si O O O Si Si O O O O Si Si O O O O Si O O O O O Si O Si Si O Si O O O O Si O O O O O O O O Si O Si Si Si O O Si O O O O O Hf O O O O O O Hf Hf Hf Hf O Hf Hf O O O O O O O Hf O Hf O O O O O O Hf O Hf Hf O O Hf O Hf O O O O O Hf Hf Hf O O Hf O O O Hf O O O Hf Hf O O Hf O O O O Hf Hf O O O O P Nd O O O Nd Nd O O P O O O O P O P O O Nd O O", "tags": "100111001101111001110010100101000110100000010100001100010110011111110101211221212111122111112222212112211222112221221111111122221112212212112222111111111111111111111111", "positions_angstrom": [[3.571, 7.318, 12.641], [4.109, 6.675, 7.471], [1.584, 4.051, 7.995], [8.794, 9.504, 12.516], [7.718, 5.32, 10.963], [1.423, 4.242, 11.148], [2.352, 7.379, 5.718], [8.678, 5.124, 7.612], [3.834, 2.196, 10.08], [8.79, 3.196, 9.659], [1.629, 8.667, 6.439], [8.868, 4.801, 12.01], [4.559, 9.996, 14.042], [1.474, 9.025, 9.588], [7.027, 1.423, 10.85], [1.655, 8.47, 8.065], [7.398, 9.168, 8.528], [3.04, 9.453, 14.199], [9.16, 9.894, 10.916], [8.766, 5.438, 13.47], [3.836, 0.393, 6.296], [2.869, 3.189, 7.527], [4.444, 5.385, 14.072], [0.127, 3.354, 7.83], [3.977, 5.744, 12.532], [7.943, 5.652, 6.248], [7.91, 9.407, 5.428], [10.468, 9.237, 10.236], [6.96, 10.434, 7.607], [2.07, 7.89, 10.579], [5.672, 6.67, 7.891], [6.789, 10.482, 5.987], [5.194, 10.15, 5.746], [2.277, 10.419, 9.744], [6.904, 0.401, 13.49], [5.534, 3.272, 6.653], [2.115, 7.912, 12.191], [0.074, 8.82, 5.951], [6.182, 8.06, 8.587], [6.534, 6.389, 6.56], [7.602, 4.289, 5.375], [2.514, 9.981, 6.044], [3.943, 3.288, 6.297], [5.023, 0.199, 10.278], [9.007, 8.393, 6.153], [5.348, 0.9, 13.678], [3.984, 0.674, 7.902], [2.973, 6.073, 6.465], [8.116, 2.613, 7.278], [3.692, 1.853, 5.543], [1.294, 2.718, 11.628], [1.706, 4.415, 9.582], [9.042, 3.619, 8.126], [3.614, 4.779, 5.643], [7.008, 1.477, 5.342], [5.182, 5.751, 11.465], [8.846, 6.849, 5.601], [2.619, 4.972, 12.04], [8.721, 3.135, 12.202], [8.65, 8.45, 7.752], [5.913, 5.393, 8.859], [3.692, 0.695, 9.48], [9.507, 0.986, 11.052], [8.401, 2.205, 10.88], [5.363, 1.844, 10.809], [6.178, 4.976, 10.438], [0.919, 7.294, 13.021], [5.875, 3.438, 10.594], [7.038, 2.917, 6.112], [7.898, 9.498, 10.019], [1.665, 5.462, 7.217], [4.922, 1.761, 12.43], [0.419, 6.027, 24.651], [5.089, 2.801, 17.473], [5.202, 2.811, 19.475], [8.06, 7.768, 22.643], [5.339, 0.772, 22.838], [4.141, 2.326, 21.055], [8.104, 2.516, 24.597], [3.896, 6.354, 20.943], [0.414, 2.527, 24.656], [2.602, 7.726, 17.231], [2.491, 8.021, 20.6], [10.457, 6.096, 18.267], [4.775, 6.042, 19.248], [0.412, 9.529, 24.658], [6.812, 4.267, 24.224], [8.196, 7.892, 20.37], [7.016, 2.244, 20.037], [1.124, 6.59, 16.618], [7.088, 9.796, 19.959], [8.902, 5.971, 20.923], [8.06, 4.265, 22.639], [8.104, 9.513, 24.603], [5.339, 4.272, 22.834], [1.562, 7.778, 24.229], [0.089, 0.775, 22.84], [5.33, 9.284, 19.223], [2.809, 7.784, 22.642], [1.879, 3.79, 17.367], [3.479, 4.262, 19.2], [8.059, 0.764, 22.644], [5.339, 7.776, 22.836], [9.325, 2.593, 20.993], [8.822, 1.255, 16.722], [0.087, 7.777, 22.842], [4.224, 2.523, 23.124], [6.81, 7.768, 24.227], [8.33, 3.196, 16.46], [9.382, 5.476, 16.461], [1.56, 0.777, 24.232], [8.109, 6.012, 24.597], [9.475, 2.522, 23.126], [9.33, 9.478, 21.016], [5.663, 2.521, 24.651], [2.855, 9.529, 24.602], [5.046, 9.296, 17.183], [3.751, 7.962, 18.977], [8.078, 4.122, 20.528], [2.881, 0.774, 20.518], [5.096, 0.867, 16.861], [1.612, 9.78, 20.427], [1.46, 7.224, 19.045], [8.481, 0.763, 20.399], [2.81, 4.275, 22.638], [2.86, 6.027, 24.593], [2.857, 2.53, 24.6], [9.477, 6.021, 23.125], [1.455, 3.49, 14.477], [2.941, 1.286, 16.737], [9.191, 0.913, 18.561], [9.473, 9.524, 23.129], [6.808, 0.767, 24.229], [6.295, 7.404, 19.512], [5.666, 6.021, 24.648], [4.227, 6.024, 23.12], [6.118, 4.633, 19.858], [0.089, 4.272, 22.84], [4.144, 6.294, 17.11], [4.115, 9.511, 20.949], [1.564, 4.275, 24.227], [4.222, 9.525, 23.127], [5.662, 9.52, 24.655], [2.81, 0.781, 22.645], [10.47, 4.976, 11.562], [2.309, 9.46, 12.754], [8.191, 4.647, 16.993], [5.587, 7.153, 15.421], [8.601, 4.6, 18.518], [9.024, 0.2, 14.717], [1.99, 0.082, 14.856], [0.522, 1.776, 13.351], [0.324, 5.652, 14.4], [0.908, 4.611, 19.453], [7.445, 8.65, 14.505], [1.737, 0.431, 16.398], [3.173, 8.218, 15.24], [1.945, 2.285, 19.443], [1.714, 9.643, 17.194], [9.196, 7.505, 18.736], [2.022, 3.725, 18.885], [6.866, 5.312, 16.687], [8.029, 9.876, 13.857], [4.529, 0.731, 18.999], [5.033, 1.781, 14.999], [3.496, 3.723, 15.686], [7.02, 0.587, 16.752], [0.43, 1.189, 16.337]]}, "structure_after_r2SCAN": {"cell_angstrom": [10.5, 10.5, 30.0], "elements": "O O Si O O Si O O O O Si Si O Si O O Si Si Si O Si O O O Si Si O O O O Si Si O O O O Si O O O O O Si O Si Si O Si O O O O Si O O O O O O O O Si O Si Si Si O O Si O O O O O Hf O O O O O O Hf Hf Hf Hf O Hf Hf O O O O O O O Hf O Hf O O O O O O Hf O Hf Hf O O Hf O Hf O O O O O Hf Hf Hf O O Hf O O O Hf O O O Hf Hf O O Hf O O O O Hf Hf O O O O P Nd O O O Nd Nd O O P O O O O P O P O O Nd O O", "tags": "100111001101111001110010100101000110100000010100001100010110011111110101211221212111122111112222212112211222112221221111111122221112212212112222111111111111111111111111", "positions_angstrom": [[3.691, 7.365, 12.492], [4.109, 6.675, 7.471], [1.584, 4.051, 7.995], [8.772, 9.507, 12.498], [7.807, 5.298, 10.899], [1.5, 4.228, 11.126], [2.352, 7.379, 5.718], [8.678, 5.124, 7.612], [3.884, 2.229, 10.002], [8.846, 3.183, 9.657], [1.629, 8.667, 6.439], [8.937, 4.792, 11.971], [4.585, 10.179, 13.816], [1.491, 9.028, 9.577], [7.076, 1.388, 10.795], [1.655, 8.47, 8.065], [7.398, 9.168, 8.528], [3.066, 9.674, 14.0], [9.183, 9.886, 10.91], [8.801, 5.438, 13.414], [3.836, 0.393, 6.296], [2.869, 3.189, 7.527], [4.442, 5.501, 14.03], [0.127, 3.354, 7.83], [4.04, 5.778, 12.457], [7.943, 5.652, 6.248], [7.91, 9.407, 5.428], [10.494, 9.231, 10.243], [6.96, 10.434, 7.607], [2.102, 7.857, 10.505], [5.672, 6.67, 7.891], [6.789, 10.482, 5.987], [5.194, 10.15, 5.746], [2.291, 10.424, 9.742], [6.962, 0.56, 13.418], [5.534, 3.272, 6.653], [2.203, 7.928, 12.108], [0.074, 8.82, 5.951], [6.182, 8.06, 8.587], [6.534, 6.389, 6.56], [7.602, 4.289, 5.375], [2.514, 9.981, 6.044], [3.943, 3.288, 6.297], [5.025, 0.21, 10.279], [9.007, 8.393, 6.153], [5.407, 1.065, 13.543], [3.984, 0.674, 7.902], [2.973, 6.073, 6.465], [8.116, 2.613, 7.278], [3.692, 1.853, 5.543], [1.397, 2.693, 11.542], [1.735, 4.448, 9.561], [9.042, 3.619, 8.126], [3.614, 4.779, 5.643], [7.008, 1.477, 5.342], [5.3, 5.658, 11.483], [8.846, 6.849, 5.601], [2.71, 4.98, 11.974], [8.772, 3.116, 12.184], [8.65, 8.45, 7.752], [5.913, 5.393, 8.859], [3.697, 0.708, 9.475], [9.546, 0.977, 11.058], [8.434, 2.186, 10.854], [5.419, 1.865, 10.704], [6.265, 4.95, 10.39], [1.045, 7.318, 12.983], [6.011, 3.403, 10.396], [7.038, 2.917, 6.112], [7.922, 9.497, 10.01], [1.665, 5.462, 7.217], [5.011, 1.956, 12.315], [0.245, 6.497, 24.415], [4.996, 3.182, 17.242], [5.08, 3.239, 19.244], [7.885, 8.238, 22.406], [5.164, 1.243, 22.601], [3.995, 2.784, 20.82], [7.929, 2.987, 24.361], [3.726, 6.797, 20.741], [0.239, 2.997, 24.42], [2.518, 8.033, 17.018], [2.329, 8.472, 20.369], [10.308, 6.536, 18.046], [4.646, 6.465, 19.077], [0.238, 10.0, 24.422], [6.637, 4.738, 23.988], [8.076, 8.355, 20.119], [6.908, 2.68, 19.761], [1.022, 6.927, 16.409], [6.996, 10.247, 19.679], [8.802, 6.427, 20.669], [7.885, 4.736, 22.403], [7.929, 9.983, 24.367], [5.164, 4.743, 22.598], [1.387, 8.248, 23.992], [-0.086, 1.245, 22.604], [5.21, 9.68, 19.06], [2.635, 8.254, 22.406], [1.911, 4.16, 17.044], [3.361, 4.701, 18.976], [7.885, 1.235, 22.408], [5.164, 8.246, 22.6], [9.176, 3.058, 20.767], [8.836, 1.581, 16.535], [-0.088, 8.248, 22.606], [4.049, 2.994, 22.887], [6.635, 8.238, 23.991], [8.327, 3.527, 16.255], [9.312, 5.831, 16.243], [1.385, 1.248, 23.996], [7.934, 6.482, 24.361], [9.3, 2.992, 22.89], [9.198, 9.934, 20.79], [5.488, 2.991, 24.415], [2.68, 9.999, 24.366], [5.02, 9.69, 17.045], [3.607, 8.386, 18.772], [7.936, 4.578, 20.294], [2.763, 1.218, 20.274], [5.122, 1.211, 16.724], [1.486, 10.235, 20.152], [1.308, 7.626, 18.835], [8.368, 1.219, 20.167], [2.636, 4.746, 22.402], [2.685, 6.498, 24.356], [2.683, 3.001, 24.364], [9.302, 6.492, 22.889], [1.386, 3.664, 14.301], [2.93, 1.574, 16.478], [9.194, 1.333, 18.372], [9.298, 9.995, 22.893], [6.634, 1.238, 23.993], [6.165, 7.828, 19.378], [5.492, 6.492, 24.412], [4.052, 6.495, 22.884], [5.986, 5.058, 19.666], [-0.086, 4.743, 22.604], [4.112, 6.682, 16.983], [3.961, 9.959, 20.74], [1.39, 4.745, 23.99], [4.048, 9.995, 22.891], [5.487, 9.991, 24.419], [2.635, 1.252, 22.409], [10.545, 4.944, 11.564], [2.353, 9.504, 12.577], [8.127, 4.982, 16.743], [5.511, 7.339, 15.247], [8.458, 5.012, 18.283], [9.055, 0.292, 14.633], [2.011, 0.344, 14.588], [0.42, 1.925, 13.262], [0.32, 5.748, 14.342], [0.779, 4.971, 19.077], [7.363, 8.805, 14.478], [1.734, 0.722, 16.127], [3.199, 8.477, 15.076], [1.87, 2.688, 19.124], [1.676, 9.95, 16.937], [9.036, 7.965, 18.464], [1.948, 4.125, 18.562], [6.807, 5.618, 16.374], [8.024, 9.98, 13.813], [4.455, 1.148, 18.81], [5.029, 1.972, 14.828], [3.471, 3.823, 15.401], [7.04, 0.941, 16.564], [0.425, 1.474, 16.037]]}, "notes_on_the_results": {"known_limit": "Where our DFT code holds a lanthanide's 4f shell in the core, it uses pslibrary's PAW files with an added f projector. That projector was set by agreement with VASP, so a repeat in VASP isn't wholly independent. "}, "run_times": ["melt and quench of 2 cells with the learned potential PET-MAD, 64 runs (168 atoms): 2,090 to 5,038 s each on 4 vCPUs (AMD EPYC, Intel Xeon).", "r²SCAN relaxation in our DFT code, 128 runs (168 atoms): 156 to 801 s each on 16 vCPUs (AMD EPYC, Intel Xeon).", "HSE06 single point in our DFT code, 4 runs (168 atoms): 459 to 855 s each on 16 vCPUs (AMD EPYC, Intel Xeon)."]}